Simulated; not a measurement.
{"formula": "Ba2AcSbO6", "space_group": "C2/m", "property": "band gap", "method": {"name": "HSE06, without phonons or spin–orbit coupling, but for the values that name the coupling", "program": "dft", "known_error": "In our tests on crystals other than halides to which it gave 4 to 6 eV, HSE06 missed 14 measured band gaps by 0.4 eV on average, nearly always too narrow, and 28 edges of absorption by as much, either way."}, "notes": ["The change that spin–orbit coupling makes to the gap is from HSE06 made self-consistent with it.", "Coordinates of k are in the reciprocal axes of the conventional cell."], "values": {"band_gap_eV": 5.35, "gap_type": "indirect", "valence_top_at": "zone-boundary point k = (0, 0, 0.5)", "conduction_bottom_at": "Γ", "least_direct_gap_eV": 5.61, "least_direct_gap_at": "Γ", "band_gap_with_spin_orbit_eV": 5.17, "least_direct_gap_with_spin_orbit_eV": 5.62}, "structure": {"cell": {"a": 10.637, "b": 6.155, "c": 6.247, "beta": 124.91}, "sites": [["Ba", "4i", 0.2461, 0, 0.7381], ["Ac", "2a", 0, 0, 0], ["Sb", "2d", 0, 0.5, 0.5], ["O", "4i", 0.2772, 0, 0.2037], ["O", "8j", 0.0411, 0.2709, 0.3198]], "relaxed_in": "r²SCAN", "starting_structure": "a calculated one from the Open Quantum Materials Database"}, "ground_state": {"method": "r²SCAN", "program": "dft", "energy_above_hull_meV_per_atom": 0, "band_gap_eV": 4.47, "band_gap_with_spin_orbit_eV": 4.36, "magnetic_order": "none"}, "notes_on_the_results": {"notes": ["The remaining notes are on the crystal's structure and ground state.", "The crystal's relaxation began in space group P-1 with 10 atoms in the primitive cell, and ended within 0.03 Å of the higher symmetry of space group C2/m."]}, "run_times": {"this_property": ["HSE06 single point with band energies, 2 runs (10 atoms, 3×3×3 k-mesh): 10 s (bands at 1 k-point) and 17 s (bands at 10 k-points) on 16 vCPUs (Intel Xeon).", "HSE06+SOC single point with band energies (10 atoms, 3×3×3 k-mesh, bands at 1 k-point): 4.1 min on 32 vCPUs (Intel Xeon).", "Together these used 2.3 vCPU-hours."]}}